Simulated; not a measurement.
{"formula": "C2H8N2O7V2Zn2", "space_group": "P2_1", "property": "Bader charges", "method": {"name": "r²SCAN+U+rVV10 (U = 1 eV on V), with Bader's analysis of the density", "program": "our DFT code", "known_error": "In our tests on over 100 crystals, our DFT code's and VASP's mean charges of an element differed by 0.01 e in the median, and by about 0.3 e at most, in perchlorates, where our DFT code's match a calculation with all the electrons."}, "notes": ["Sites are numbered by element in the order of the structure's list, and are given only where an element's atoms differ by 0.05 e or more.", "A Bader charge is not an oxidation state: in a salt it's usually smaller, and in an alloy it also counts how the atoms share the space.", "Our own script averages the atoms' charges, and gives any maximum of the density on a bond between two like atoms of a non-metal or metalloid to those atoms.", "The remaining notes are on the crystal's structure and ground state.", "In our tests on oxides, the gap in r²SCAN with a U missed measured ones by 0.5 eV on average, and was about as often too wide as too narrow."], "values": {"mean_charges_e": {"N": -1.17, "H": 0.24, "Zn": 1.36, "V": 2.28, "C": 0.33, "O": -1.08}, "charges_of_unlike_sites_e": {"H1": 0.46, "H2": 0.06, "H3": 0.44, "H4": 0.03, "H5": 0.03, "H6": 0.45, "H7": 0.03, "H8": 0.44, "O1": -1.02, "O2": -1.12, "O3": -1.1, "O4": -1.08, "O5": -1.01, "O6": -1.07, "O7": -1.15}, "mean_basin_volumes_Å3": {"N": 12.2, "H": 4.4, "Zn": 10.2, "V": 7.7, "C": 7.5, "O": 16.2}}, "structure": {"cell": {"a": 7.017, "b": 8.502, "c": 8.087, "beta": 111.64}, "sites": [["N", "2a", 0.0341, 0, 0.3642], ["N", "2a", 0.4139, 0.2883, 0.9686], ["H", "2a", 0.0368, 0.6038, 0.6281], ["H", "2a", 0.0456, 0.2691, 0.723], ["H", "2a", 0.1241, 0.9701, 0.4913], ["H", "2a", 0.1951, 0.3502, 0.609], ["H", "2a", 0.2104, 0.4702, 0.9687], ["H", "2a", 0.3244, 0.1893, 0.9479], ["H", "2a", 0.3838, 0.5149, 0.8628], ["H", "2a", 0.483, 0.7698, 0.0915], ["Zn", "2a", 0.2248, 0.0339, 0.2326], ["Zn", "2a", 0.4562, 0.8138, 0.7674], ["V", "2a", 0.024, 0.8971, 0.8048], ["V", "2a", 0.3855, 0.632, 0.3974], ["C", "2a", 0.1223, 0.3757, 0.7047], ["C", "2a", 0.2837, 0.4239, 0.881], ["O", "2a", 0.1201, 0.2651, 0.1447], ["O", "2a", 0.1425, 0.5406, 0.3431], ["O", "2a", 0.1574, 0.8044, 0.6949], ["O", "2a", 0.19, 0.9879, 0.9875], ["O", "2a", 0.356, 0.811, 0.3116], ["O", "2a", 0.4739, 0.0263, 0.6915], ["O", "2a", 0.4913, 0.1422, 0.3706]], "relaxed_in": "r²SCAN+U+rVV10 (U = 1 eV on V)", "starting_structure": "a measured one from the Crystallography Open Database"}, "ground_state": {"method": "r²SCAN+U+rVV10", "program": "our DFT code", "energy_above_hull_meV_per_atom": 89, "magnetic_order": "none"}, "run_times": {"this_property": ["Our DFT code, r²SCAN+U+rVV10 single point with Bader charges (46 atoms, 90 k-points): 55 s on 16 vCPUs (AMD EPYC)."]}}